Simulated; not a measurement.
{"formula": "NiP2Se6", "space_group": "C2", "property": "second-order optical susceptibility", "method": {"name": "r²SCAN perturbation theory to third order, for the electrons at low frequency with the ions held, on the structure from r²SCAN+rVV10", "program": "The DFT code, with our own scripts for the figures over directions", "known_error": "The error of these figures isn't known, since our tests against measurement counted no such run."}, "notes": ["The response has local fields but no excitons, and keeps r²SCAN's own gap, which is about 0.4 eV on its k-mesh, though a mesh can miss the band edges."], "caution": "Some of these results are doubtful; see the notes after them.", "values": {"powder_d_pm_per_V": null, "largest_d_with_pump_and_harmonic_polarised_alike_pm_per_V": null}, "structure": {"cell": {"a": 6.084, "b": 10.543, "c": 6.838, "beta": 106.07}, "sites": [["Ni", "2a", 0, 0, 0], ["P", "4c", 0.0515, 0.667, 0.1648], ["Se", "4c", 0.2271, 0.8501, 0.245], ["Se", "4c", 0.224, 0.1511, 0.2422], ["Se", "4c", 0.2265, -0.001, 0.7591]], "relaxed_in": "r²SCAN+rVV10", "starting_structure": "a calculated one from the Alexandria database"}, "ground_state": {"method": "r²SCAN+rVV10", "program": "dft", "energy_above_hull_meV_per_atom": 45, "magnetic_order": "none"}, "notes_on_the_results": {"notes": ["This run failed a check, so its figures are only in these notes, as calculated, and aren't given as values. In r²SCAN+rVV10 the gap is only 0.28 eV, under our limit of 0.3 eV, below which a response of third order may be far off. In r²SCAN+rVV10 the least direct gap is only 0.46 eV, under our limit of 0.7 eV, below which a response of third order depends strongly on the gap, and may not be converged.", "d = χ⁽²⁾/2 in pm/V, with x along a, y along b and z normal to both: d₂₂ = −339, d₁₆ = +128, d₁₄ = +30.1, d₂₃ = −17.5, and symmetry gives the rest.", "Kurtz and Perry's root mean square over orientations, as for a powder, is 153 pm/V. With the pump and its harmonic polarised alike, d reaches 339 pm/V, along b.", "The electrons' refractive index at low frequency is 3.170 for light polarised at θ = 2° from z and φ = 0° from x; 4.358 at θ = 88° from z and φ = 180° from x; 4.500 along b (x lies along a, and z is normal to a and b). Miller's ratio, the powder's d over the cube of the mean susceptibility of 15.4, is 0.042 pm/V. The run bounds its own numerical error at 0.57 pm/V in an entry of d.", "The remaining notes are on the crystal's structure and ground state.", "In r²SCAN+rVV10, a gap as narrow as this crystal's is often half the real one, or less."]}, "run_times": {"this_property": ["r²SCAN DFPT Raman tensors and χ⁽²⁾ with their ground state (9 atoms, 4×4×4 k-mesh, 294-point k-mesh for the density and further k-points of its own for the field's response): 14 min on 16 vCPUs (Intel Xeon)."]}}